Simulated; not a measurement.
{"material": "Pt₅Ga₃ on AlGaN₂(0001)", "family": "contacts to nitride semiconductors", "design": {"semiconductor": "AlGaN2", "face": "(0001)", "contact": "Pt5Ga3"}, "name": "Pt₅Ga₃ on AlGaN₂(0001)", "semiconductor": "AlGaN2", "semiconductor_face": "(0001)", "contact": "Pt5Ga3", "contact_structure": "relaxed from COD 1523253", "contact_space_group": "Cmmm", "spin": "none, so any magnetic order is left out", "terminating_element": null, "segregated_element": null, "method": "Periodic cells of alternating semiconductor and contact, each with two interfaces and its own orientation of the contact, which takes the strain. The learned potential PET-MAD chose each cell's endings and arrangement. Our DFT code then relaxed all but the semiconductor's middle in r²SCAN (PAW, 480 eV). A barrier joins r²SCAN's Fermi level to the bulk's HSE06 band edges through the electrostatic potential in that middle, with spin–orbit coupling in the valence edge. It is the named face's, and the interface energy is the mean of that face's and the opposite one's. The interface energy is against the bulk semiconductor and the strained contact, whose strain energy is the learned potential's, at the chemical potentials given, which are in the middle of any range that is left free, and against the pure element for any added atoms. That with no reservoir has each cell at the potentials that favour it least, of those that the two crystals allow with the difference between the two mixed elements held as given. A relaxation has settled once its forces are under 0.12 eV/Å and the next step promises under 0.03 eV, or once they are under 0.35 eV/Å and two steps have gained under 0.03 eV.", "check_against_measurements": {"summary": "This method failed its comparison with measurements on such contacts. Against published electron barriers of 13 contacts on GaN and AlN, it was 1.16 eV off (root mean square), though studies of n-type and p-type layers differ by more than that among themselves. Within one study, the difference between two contacts was 1.00 eV off, which is worse than the 0.42 eV of predicting none. AlGaN₂, BN, most compounds and interface energies are unchecked. That comparison came before the search was made to favour stoichiometric faces, and a rerun of most of its cases was still worse than predicting none. The calculated gaps of GaN and AlN are 3.15 and 5.61 eV, against a measured 3.43 (Liu et al., MRS Proceedings) and 6.02 (Physical Review B 82, 075208, 2010). So these values are this method's, and aren't known to be a real contact's.", "properties": {}}, "notes": ["across this face the ordered alloy is a stack of pure planes, and each face is tried with only three of its four endings, so which parent compound's layer the contact meets, and a surplus of up to a plane, needn't be a preference", "on this polar face the barrier is rough, as the potential's slope in the semiconductor's middle is followed in a straight line to the face", "every interface is clean and at 0 K; the search lets the outer 3 to 4 Å of each crystal mix, which for a reactive metal can take up most or all of the contact, as that may be only 11 Å thick", "the search is short and can miss the lowest arrangement, and the barriers have no image lowering or band bending", "the k-mesh is shifted to leave out the zone's centre, so states at a band's very edge aren't sampled; a negative barrier means that the Fermi level lies in the band, and its size is rough", "VASP supplied the band edges' small steps from the k-mesh to the true extrema, and the spin–orbit shift", "the two mixed elements' chemical potentials differ as the energies of formation of AlN and GaN do, or as nearly as the contact allows", "in choosing the cells, any more or less N than a stoichiometric face has was priced at whichever end of the semiconductor's range of chemical potentials favours it least", "AlGaN₂ is an ordered crystal, which stands for the alloy with equal parts", "the search could add or remove outer atoms, so the element that meets the contact needn't be the one that usually ends this face"], "electron_barrier_eV": 1.96, "hole_barrier_eV": 2.22, "hse06_band_gap_eV": 4.18, "interface_energy_J_per_m2": 1.34, "interface_energy_with_no_reservoir_J_per_m2": 1.55, "values_are": "means over the cells", "cells_without_a_result": 0, "barrier_standard_error_eV": 0.16, "barrier_standard_error_is": "from the 0.27 eV by which such a contact's cells usually scatter", "chemical_potentials_against_the_elements_eV": {"Al": -2.6, "Ga": -0.65, "N": -0.65, "Pt": -0.55}, "cells": [{"contact_face": "(010)", "contact_strains_percent": [5.1, -3.8], "area_angstrom2": 60.0, "formula": "Al28Ga59N63Pt38", "electron_barrier_eV": 2.24, "hole_barrier_eV": 1.95, "interface_energy_J_per_m2": 1.18, "rough_electron_barrier_at_the_opposite_face_eV": 1.98, "k_mesh": [4, 4, 1], "largest_force_eV_per_angstrom": 0.094, "relaxation_settled": true, "thickest_mixed_layer_angstrom": 0.0, "contact_atoms": 62, "contact_atoms_over_3.6_angstrom_from_the_semiconductors": 47, "structure_from_the_learned_potential": {"lattice_angstrom": [[-1.573, 8.172, 0.0], [-6.291, -5.448, 0.0], [-1.363, -0.691, 39.319]], "species": ["Pt", "Pt", "Ga", "Pt", "Ga", "Pt", "Pt", "Pt", "Ga", "Pt", "Pt", "Pt", "Ga", "Ga", "Ga", "N", "N", "N", "N", "N", "N", "N", "Ga", "Ga", "Ga", "Ga", "Ga", "Ga", "Ga", "N", "N", "N", "N", "N", "N", "N", "Al", "Al", "Al", "Al", "Al", "Al", "Al", "N", "N", "N", "N", "N", "N", "N", "Ga", "Ga", "Ga", "Ga", "Ga", "Ga", "Ga", "N", "N", "N", "N", "N", "N", "N", "Al", "Al", "Al", "Al", "Al", "Al", "Al", "N", "N", "N", "N", "N", "N", "N", "Ga", "Ga", "Ga", "Ga", "Ga", "Ga", "Ga", "N", "N", "N", "N", "N", "N", "N", "Al", "Al", "Al", "Al", "Al", "Al", "Al", "N", "N", "N", "N", "N", "N", "N", "Ga", "Ga", "Ga", "Ga", "Ga", "Ga", "Ga", "N", "N", "N", "N", "N", "N", "N", "Al", "Al", "Al", "Al", "Al", "Al", "Al", "N", "N", "N", "N", "N", "N", "N", "Ga", "Ga", "Ga", "Ga", "Ga", "Ga", "Ga", "Pt", "Pt", "Pt", "Ga", "Pt", "Pt", "Ga", "Pt", "Ga", "Ga", "Pt", "Pt", "Pt", "Ga", "Ga", "Ga", "Ga", "Pt", "Pt", "Pt", "Pt", "Pt", "Pt", "Ga", "Ga", "Pt", "Pt", "Pt", "Pt", "Ga", "Ga", "Ga", "Ga", "Pt", "Pt", "Pt", "Pt", "Pt", "Pt", "Ga", "Ga", "Pt", "Pt", "Pt", "Pt", "Ga", "Ga"], "cartesian_positions_angstrom": [[-5.187, 4.115, -14.898], [-1.547, 0.528, -14.606], [-3.058, 2.682, -14.552], [-4.434, 0.444, -14.512], [-2.983, -1.643, -14.376], [-2.368, 5.183, -14.463], [-6.169, -1.862, -14.304], [-6.856, 1.876, -14.23], [-6.431, -0.033, -12.612], [-4.748, 2.694, -12.564], [-1.534, 2.489, -12.516], [-4.422, -2.901, -12.547], [-6.145, -4.883, -12.452], [-3.173, 0.609, -12.369], [-3.44, 4.841, -12.305], [-6.316, 0.0, -10.645], [-6.287, -5.415, -10.564], [-3.151, 0.023, -10.541], [-3.154, 5.416, -10.498], [-4.701, -2.728, -10.47], [-1.577, 2.72, -10.419], [-4.702, 2.706, -10.431], [-1.567, -0.905, -9.938], [-4.733, -0.9, -9.93], [-6.305, 1.808, -9.913], [-1.555, 4.541, -9.861], [-6.282, -3.617, -9.816], [-3.141, 1.828, -9.773], [-4.736, 4.524, -9.781], [-1.574, -0.91, -7.955], [-4.723, -0.9, -7.943], [-6.299, 1.807, -7.931], [-1.564, 4.544, -7.905], [-6.285, -3.633, -7.872], [-3.146, 1.813, -7.846], [-4.718, 4.538, -7.851], [-1.577, 8.163, -7.332], [-3.144, -0.013, -7.328], [-3.137, 5.455, -7.322], [-6.285, 0.003, -7.326], [-4.72, -2.711, -7.309], [-4.733, 2.715, -7.301], [-1.567, 2.728, -7.3], [-4.72, -2.717, -5.424], [-6.288, 0.002, -5.437], [-3.145, -0.008, -5.437], [-4.727, 2.721, -5.418], [-0.004, -0.004, -5.439], [-1.574, 2.728, -5.417], [-3.141, 5.452, -5.433], [-6.29, -3.634, -4.76], [-1.57, 4.544, -4.757], [-4.719, -0.905, -4.755], [-6.297, 1.815, -4.755], [-1.573, -0.908, -4.757], [-3.148, 1.812, -4.761], [-4.717, 4.543, -4.761], [-6.291, -3.632, -2.798], [-1.573, 4.54, -2.798], [-4.718, -0.908, -2.798], [-6.291, 1.816, -2.798], [-1.573, -0.908, -2.798], [-3.145, 1.816, -2.798], [-4.718, 4.54, -2.798], [-4.718, -2.724, -2.226], [-6.291, 0.0, -2.226], [-3.145, 0.0, -2.226], [-4.718, 2.724, -2.226], [0.0, 0.0, -2.226], [-1.573, 2.724, -2.226], [-3.145, 5.448, -2.226], [-4.718, -2.724, -0.334], [-6.291, 0.0, -0.334], [-3.145, 0.0, -0.334], [-4.718, 2.724, -0.334], [0.0, 0.0, -0.334], [-1.573, 2.724, -0.334], [-3.145, 5.448, -0.334], [-6.291, -3.632, 0.334], [-1.573, 4.54, 0.334], [-4.718, -0.908, 0.334], [-6.291, 1.816, 0.334], [-1.573, -0.908, 0.334], [-3.145, 1.816, 0.334], [-4.718, 4.54, 0.334], [-6.291, -3.632, 2.3], [-1.573, 4.54, 2.3], [-4.718, -0.908, 2.3], [-6.291, 1.816, 2.3], [-1.573, -0.908, 2.3], [-3.145, 1.816, 2.3], [-4.718, 4.54, 2.3], [-4.718, -2.724, 2.872], [-6.291, 0.0, 2.872], [-3.145, 0.0, 2.872], [-4.718, 2.724, 2.872], [0.0, 0.0, 2.872], [-1.573, 2.724, 2.872], [-3.145, 5.448, 2.872], [-4.721, -2.726, 4.768], [-6.298, -0.001, 4.768], [-3.148, 0.003, 4.768], [-4.717, 2.725, 4.766], [-0.001, 0.002, 4.771], [-1.572, 2.726, 4.77], [-3.143, 5.448, 4.769], [-6.294, -3.63, 5.433], [-1.575, 4.538, 5.439], [-4.723, -0.908, 5.418], [-6.288, 1.816, 5.422], [-1.575, -0.908, 5.424], [-3.143, 1.82, 5.428], [-4.717, 4.542, 5.422], [-4.728, -0.911, 7.379], [-4.711, 4.547, 7.385], [-6.28, 1.812, 7.388], [-3.143, 1.824, 7.397], [-1.579, -0.904, 7.393], [-6.292, -3.635, 7.409], [-1.576, 4.533, 7.419], [-7.854, 2.709, 7.941], [-3.166, 0.006, 7.939], [-4.708, -2.722, 7.946], [-3.147, 5.456, 7.966], [-6.289, -0.0, 7.96], [-4.714, 2.738, 7.956], [-1.574, 2.713, 7.994], [-3.216, 0.008, 9.828], [-7.848, 2.676, 9.839], [-4.699, -2.733, 9.843], [-3.14, 5.488, 9.878], [-4.704, 2.776, 9.854], [-6.299, 0.005, 9.866], [-1.566, 2.688, 9.931], [-1.631, -0.841, 10.49], [-6.227, -3.691, 10.496], [-1.584, 4.539, 10.55], [-6.24, 1.828, 10.576], [-4.755, -0.933, 10.59], [-4.687, 4.571, 10.612], [-3.19, 1.794, 10.608], [-4.739, 1.761, 12.755], [-2.278, 0.131, 12.834], [-4.107, -2.222, 12.798], [-1.159, 2.54, 12.921], [-3.13, 4.203, 12.917], [-5.681, -4.641, 12.86], [-2.07, 6.557, 12.959], [-6.491, -0.591, 12.883], [-5.208, 3.868, 14.356], [-4.38, -0.222, 14.38], [-2.871, 2.065, 14.834], [-6.592, 1.578, 14.812], [-2.262, -1.962, 14.88], [-0.777, 0.489, 15.14], [-1.54, 4.535, 15.127], [-4.679, 1.828, 16.727], [-3.986, -2.268, 16.68], [-5.724, -0.467, 16.61], [-6.519, 3.612, 16.731], [-2.791, 0.06, 16.861], [-3.572, 4.111, 16.783], [-1.986, 6.566, 16.9], [-1.009, 2.567, 16.752], [-1.494, 4.538, 18.43], [-0.713, 0.504, 18.43], [-6.344, 1.47, 18.776], [-5.497, -2.559, 18.754], [-2.336, -1.995, 18.784], [-2.948, 2.169, 18.783], [-4.288, -0.186, 19.103], [-5.073, 3.826, 19.094], [-1.961, 6.593, 20.611], [-1.153, 2.48, 20.683], [-3.027, 4.267, 20.721], [-2.235, 0.173, 20.714], [-6.364, -0.67, 20.679], [-5.556, -4.698, 20.682], [-3.926, -2.235, 21.001], [-4.684, 1.811, 20.923], [-5.018, 3.901, 22.468], [-4.36, -0.211, 22.524], [-3.459, 6.301, 22.727], [-2.76, 2.215, 22.794], [-5.92, -2.646, 22.77], [-6.711, 1.343, 22.639], [-1.58, 4.565, 23.137], [-0.885, 0.501, 23.272]]}, "structure_relaxed_in_r2scan": {"lattice_angstrom": [[-1.573, 8.172, 0.0], [-6.291, -5.448, 0.0], [-1.463, -0.614, 39.318]], "species": ["Pt", "Pt", "Ga", "Pt", "Ga", "Pt", "Pt", "Pt", "Ga", "Pt", "Pt", "Pt", "Ga", "Ga", "Ga", "N", "N", "N", "N", "N", "N", "N", "Ga", "Ga", "Ga", "Ga", "Ga", "Ga", "Ga", "N", "N", "N", "N", "N", "N", "N", "Al", "Al", "Al", "Al", "Al", "Al", "Al", "N", "N", "N", "N", "N", "N", "N", "Ga", "Ga", "Ga", "Ga", "Ga", "Ga", "Ga", "N", "N", "N", "N", "N", "N", "N", "Al", "Al", "Al", "Al", "Al", "Al", "Al", "N", "N", "N", "N", "N", "N", "N", "Ga", "Ga", "Ga", "Ga", "Ga", "Ga", "Ga", "N", "N", "N", "N", "N", "N", "N", "Al", "Al", "Al", "Al", "Al", "Al", "Al", "N", "N", "N", "N", "N", "N", "N", "Ga", "Ga", "Ga", "Ga", "Ga", "Ga", "Ga", "N", "N", "N", "N", "N", "N", "N", "Al", "Al", "Al", "Al", "Al", "Al", "Al", "N", "N", "N", "N", "N", "N", "N", "Ga", "Ga", "Ga", "Ga", "Ga", "Ga", "Ga", "Pt", "Pt", "Pt", "Ga", "Pt", "Pt", "Ga", "Pt", "Ga", "Ga", "Pt", "Pt", "Pt", "Ga", "Ga", "Ga", "Ga", "Pt", "Pt", "Pt", "Pt", "Pt", "Pt", "Ga", "Ga", "Pt", "Pt", "Pt", "Pt", "Ga", "Ga", "Ga", "Ga", "Pt", "Pt", "Pt", "Pt", "Pt", "Pt", "Ga", "Ga", "Pt", "Pt", "Pt", "Pt", "Ga", "Ga"], "cartesian_positions_angstrom": [[-5.246, 4.063, -14.87], [-1.535, 0.463, -14.493], [-3.249, 2.45, -14.551], [-4.473, 0.012, -14.276], [-2.678, -1.791, -14.41], [-2.188, 4.852, -14.312], [-6.156, -2.248, -14.58], [-6.855, 1.738, -14.231], [-6.414, -0.24, -12.607], [-4.811, 2.661, -12.546], [-1.534, 2.595, -12.562], [-4.48, -2.815, -12.559], [-6.101, -4.89, -12.457], [-3.146, 0.654, -12.327], [-3.513, 4.774, -12.267], [-6.318, -0.03, -10.641], [-6.281, -5.423, -10.56], [-3.14, 0.043, -10.515], [-3.167, 5.402, -10.483], [-4.694, -2.718, -10.455], [-1.568, 2.712, -10.422], [-4.71, 2.698, -10.408], [-1.564, -0.91, -9.945], [-4.724, -0.895, -9.918], [-6.307, 1.786, -9.923], [-1.562, 4.528, -9.857], [-6.279, -3.621, -9.829], [-3.134, 1.84, -9.761], [-4.753, 4.517, -9.767], [-1.573, -0.912, -7.947], [-4.72, -0.897, -7.927], [-6.301, 1.803, -7.926], [-1.564, 4.542, -7.893], [-6.284, -3.634, -7.87], [-3.142, 1.815, -7.831], [-4.72, 4.535, -7.835], [-1.576, 8.162, -7.334], [-3.141, -0.013, -7.324], [-3.137, 5.453, -7.32], [-6.286, 0.003, -7.322], [-4.721, -2.711, -7.308], [-4.734, 2.711, -7.3], [-1.563, 2.728, -7.297], [-4.719, -2.717, -5.418], [-6.287, 0.001, -5.428], [-3.142, -0.008, -5.429], [-4.726, 2.72, -5.412], [-0.002, -0.004, -5.435], [-1.571, 2.727, -5.411], [-3.14, 5.451, -5.427], [-6.289, -3.635, -4.76], [-1.57, 4.543, -4.757], [-4.717, -0.905, -4.756], [-6.297, 1.814, -4.756], [-1.571, -0.909, -4.757], [-3.146, 1.812, -4.762], [-4.716, 4.542, -4.763], [-6.291, -3.632, -2.798], [-1.573, 4.54, -2.798], [-4.718, -0.908, -2.798], [-6.291, 1.816, -2.798], [-1.573, -0.908, -2.798], [-3.145, 1.816, -2.798], [-4.718, 4.54, -2.798], [-4.718, -2.724, -2.226], [-6.291, 0.0, -2.226], [-3.145, 0.0, -2.226], [-4.718, 2.724, -2.226], [0.0, 0.0, -2.226], [-1.573, 2.724, -2.226], [-3.145, 5.448, -2.226], [-4.718, -2.724, -0.334], [-6.291, 0.0, -0.334], [-3.145, 0.0, -0.334], [-4.718, 2.724, -0.334], [0.0, 0.0, -0.334], [-1.573, 2.724, -0.334], [-3.145, 5.448, -0.334], [-6.291, -3.632, 0.334], [-1.573, 4.54, 0.334], [-4.718, -0.908, 0.334], [-6.291, 1.816, 0.334], [-1.573, -0.908, 0.334], [-3.145, 1.816, 0.334], [-4.718, 4.54, 0.334], [-6.291, -3.632, 2.3], [-1.573, 4.54, 2.3], [-4.718, -0.908, 2.3], [-6.291, 1.816, 2.3], [-1.573, -0.908, 2.3], [-3.145, 1.816, 2.3], [-4.718, 4.54, 2.3], [-4.718, -2.724, 2.872], [-6.291, 0.0, 2.872], [-3.145, 0.0, 2.872], [-4.718, 2.724, 2.872], [0.0, 0.0, 2.872], [-1.573, 2.724, 2.872], [-3.145, 5.448, 2.872], [-4.718, -2.72, 4.764], [-6.294, 0.001, 4.764], [-3.145, 0.006, 4.764], [-4.713, 2.729, 4.763], [0.003, 0.007, 4.766], [-1.567, 2.728, 4.766], [-3.137, 5.452, 4.764], [-6.289, -3.626, 5.438], [-1.572, 4.539, 5.442], [-4.72, -0.903, 5.424], [-6.286, 1.818, 5.423], [-1.57, -0.903, 5.424], [-3.138, 1.824, 5.429], [-4.713, 4.55, 5.421], [-4.724, -0.9, 7.382], [-4.707, 4.563, 7.376], [-6.278, 1.818, 7.379], [-3.137, 1.831, 7.389], [-1.572, -0.894, 7.382], [-6.282, -3.625, 7.408], [-1.573, 4.537, 7.412], [-7.849, 2.718, 7.953], [-3.155, 0.014, 7.947], [-4.7, -2.71, 7.96], [-3.141, 5.469, 7.973], [-6.291, 0.006, 7.975], [-4.71, 2.749, 7.946], [-1.569, 2.719, 8.008], [-3.197, 0.021, 9.828], [-7.842, 2.683, 9.842], [-4.692, -2.715, 9.859], [-3.131, 5.513, 9.872], [-4.708, 2.804, 9.821], [-6.308, 0.007, 9.874], [-1.562, 2.686, 9.937], [-1.617, -0.83, 10.532], [-6.222, -3.684, 10.52], [-1.593, 4.538, 10.586], [-6.226, 1.836, 10.58], [-4.744, -0.894, 10.596], [-4.666, 4.582, 10.608], [-3.213, 1.814, 10.612], [-4.726, 1.578, 12.714], [-2.299, 0.03, 12.923], [-4.25, -2.28, 12.768], [-1.164, 2.428, 13.017], [-3.035, 4.064, 12.825], [-5.744, -4.743, 12.847], [-2.112, 6.48, 13.08], [-6.539, -0.648, 12.978], [-5.166, 3.716, 14.09], [-4.408, -0.34, 14.428], [-3.031, 2.016, 14.922], [-6.479, 1.655, 14.888], [-2.489, -2.272, 14.871], [-0.806, 0.415, 15.168], [-1.648, 4.386, 15.171], [-4.774, 1.733, 16.846], [-4.108, -2.443, 16.771], [-5.805, -0.601, 16.634], [-6.653, 3.448, 17.082], [-2.96, -0.085, 16.867], [-3.686, 4.017, 16.982], [-2.093, 6.45, 16.674], [-1.081, 2.413, 16.728], [-1.581, 4.42, 18.441], [-0.885, 0.322, 18.483], [-6.661, 1.212, 18.805], [-5.753, -2.592, 18.845], [-2.151, -2.013, 18.848], [-2.897, 1.994, 18.858], [-4.363, -0.304, 19.144], [-5.172, 3.823, 19.164], [-1.994, 6.473, 20.838], [-1.245, 2.407, 20.857], [-3.068, 4.122, 20.814], [-2.289, 0.02, 20.849], [-6.414, -0.716, 20.818], [-5.733, -4.764, 20.794], [-3.928, -2.379, 20.859], [-4.875, 1.837, 20.728], [-5.146, 3.796, 22.469], [-4.395, -0.318, 22.521], [-3.643, 6.119, 22.852], [-3.11, 1.996, 22.773], [-5.781, -2.59, 22.783], [-6.554, 1.242, 22.792], [-1.618, 4.534, 23.175], [-1.0, 0.392, 23.232]]}}, {"contact_face": "(110)", "contact_strains_percent": [6.0, -0.8], "area_angstrom2": 68.5, "formula": "Al32Ga67N72Pt39", "electron_barrier_eV": 1.87, "hole_barrier_eV": 2.31, "interface_energy_J_per_m2": 1.42, "rough_electron_barrier_at_the_opposite_face_eV": 2.31, "k_mesh": [6, 2, 1], "largest_force_eV_per_angstrom": 0.1, "relaxation_settled": true, "thickest_mixed_layer_angstrom": 0.0, "contact_atoms": 66, "contact_atoms_over_3.6_angstrom_from_the_semiconductors": 47, "structure_from_the_learned_potential": {"lattice_angstrom": [[0.0, 5.448, 0.0], [-12.582, 0.0, 0.0], [5.743, 1.244, 38.258]], "species": ["Ga", "Ga", "Ga", "Pt", "Pt", "Pt", "Ga", "Ga", "Ga", "Pt", "Pt", "Pt", "Pt", "Pt", "Pt", "Ga", "Ga", "Ga", "N", "N", "N", "N", "N", "N", "N", "N", "Ga", "Ga", "Ga", "Ga", "Ga", "Ga", "Ga", "Ga", "N", "N", "N", "N", "N", "N", "N", "N", "Al", "Al", "Al", "Al", "Al", "Al", "Al", "Al", "N", "N", "N", "N", "N", "N", "N", "N", "Ga", "Ga", "Ga", "Ga", "Ga", "Ga", "Ga", "Ga", "N", "N", "N", "N", "N", "N", "N", "N", "Al", "Al", "Al", "Al", "Al", "Al", "Al", "Al", "N", "N", "N", "N", "N", "N", "N", "N", "Ga", "Ga", "Ga", "Ga", "Ga", "Ga", "Ga", "Ga", "N", "N", "N", "N", "N", "N", "N", "N", "Al", "Al", "Al", "Al", "Al", "Al", "Al", "Al", "N", "N", "N", "N", "N", "N", "N", "N", "Ga", "Ga", "Ga", "Ga", "Ga", "Ga", "Ga", "Ga", "N", "N", "Al", "N", "N", "N", "N", "N", "Al", "Al", "Al", "N", "Al", "Al", "Al", "Al", "N", "N", "N", "N", "Ga", "N", "N", "N", "Ga", "Ga", "Ga", "Ga", "Ga", "N", "Ga", "Ga", "Pt", "Ga", "Ga", "Ga", "Pt", "Pt", "Pt", "Pt", "Pt", "Ga", "Ga", "Ga", "Pt", "Pt", "Pt", "Ga", "Ga", "Ga", "Pt", "Pt", "Pt", "Pt", "Pt", "Pt", "Ga", "Ga", "Ga", "Pt", "Pt", "Pt", "Pt", "Pt", "Pt", "Ga", "Ga", "Ga", "Pt", "Pt", "Pt", "Ga", "Ga", "Ga", "Pt", "Pt", "Pt", "Pt", "Pt", "Pt"], "cartesian_positions_angstrom": [[-7.3, 1.985, -15.119], [-11.565, 1.919, -15.086], [-3.264, 1.97, -15.302], [-11.709, 4.665, -14.678], [-3.13, 4.655, -14.865], [-7.178, 4.642, -14.671], [-5.138, 3.595, -13.568], [-9.434, 3.592, -13.478], [-1.157, 3.606, -13.517], [-1.271, 1.017, -13.844], [-5.021, 0.963, -13.755], [-9.449, 0.478, -12.808], [-7.334, 2.629, -12.669], [-11.531, 2.639, -12.656], [-3.158, 2.725, -12.338], [-12.01, 0.166, -12.307], [-3.117, 0.128, -12.311], [-6.918, 0.146, -12.292], [-4.631, 2.718, -10.504], [-11.043, 2.719, -10.521], [-7.828, 2.717, -10.532], [-9.438, 5.461, -10.603], [-6.326, 5.427, -10.476], [-3.143, 0.0, -10.412], [-12.557, -0.016, -10.479], [-1.659, 2.719, -10.5], [-9.434, 1.817, -9.946], [-6.243, 1.832, -9.895], [-4.734, 4.506, -9.862], [-10.969, 4.52, -9.86], [-1.558, 4.504, -9.852], [-3.145, 1.806, -9.717], [-0.048, 1.834, -9.888], [-7.908, 4.511, -9.853], [-6.281, 1.82, -7.912], [-9.436, 1.816, -7.94], [-10.997, 4.541, -7.905], [-4.725, 4.538, -7.893], [-1.565, 4.537, -7.887], [-3.146, 1.807, -7.799], [-12.592, 1.82, -7.909], [-7.878, 4.539, -7.902], [-1.563, 2.726, -7.29], [-3.146, -0.019, -7.294], [-12.577, 0.004, -7.33], [-11.005, 2.719, -7.343], [-4.729, 2.727, -7.293], [-6.296, 0.004, -7.333], [-9.438, 0.012, -7.326], [-7.868, 2.717, -7.342], [-9.438, 0.005, -5.432], [-11.007, 2.724, -5.442], [-6.296, 5.449, -5.436], [-7.868, 2.724, -5.442], [-3.147, 5.439, -5.409], [-4.728, 2.726, -5.408], [0.003, 0.002, -5.434], [-1.566, 2.725, -5.406], [-11.008, 4.539, -4.766], [-12.574, 1.815, -4.759], [-7.866, 4.539, -4.767], [-9.437, 1.819, -4.763], [-4.726, 4.542, -4.754], [-6.3, 1.814, -4.759], [-1.568, 4.542, -4.753], [-3.147, 1.815, -4.758], [-11.009, 4.54, -2.798], [-12.582, 1.816, -2.798], [-7.864, 4.54, -2.798], [-9.436, 1.816, -2.798], [-4.718, 4.54, -2.798], [-6.291, 1.816, -2.798], [-1.573, 4.54, -2.798], [-3.145, 1.816, -2.798], [-9.436, 0.0, -2.226], [-11.009, 2.724, -2.226], [-6.291, 5.448, -2.226], [-7.864, 2.724, -2.226], [-3.145, 5.448, -2.226], [-4.718, 2.724, -2.226], [0.0, 0.0, -2.226], [-1.573, 2.724, -2.226], [-9.436, 0.0, -0.334], [-11.009, 2.724, -0.334], [-6.291, 5.448, -0.334], [-7.864, 2.724, -0.334], [-3.145, 5.448, -0.334], [-4.718, 2.724, -0.334], [0.0, 0.0, -0.334], [-1.573, 2.724, -0.334], [-11.009, 4.54, 0.334], [-12.582, 1.816, 0.334], [-7.864, 4.54, 0.334], [-9.436, 1.816, 0.334], [-4.718, 4.54, 0.334], [-6.291, 1.816, 0.334], [-1.573, 4.54, 0.334], [-3.145, 1.816, 0.334], [-11.009, 4.54, 2.3], [-12.582, 1.816, 2.3], [-7.864, 4.54, 2.3], [-9.436, 1.816, 2.3], [-4.718, 4.54, 2.3], [-6.291, 1.816, 2.3], [-1.573, 4.54, 2.3], [-3.145, 1.816, 2.3], [-9.436, 0.0, 2.872], [-11.009, 2.724, 2.872], [-6.291, 5.448, 2.872], [-7.864, 2.724, 2.872], [-3.145, 5.448, 2.872], [-4.718, 2.724, 2.872], [0.0, 0.0, 2.872], [-1.573, 2.724, 2.872], [-9.45, 0.004, 4.763], [-11.024, 2.722, 4.767], [-6.279, 5.452, 4.763], [-7.864, 2.723, 4.76], [-3.134, 5.453, 4.779], [-4.702, 2.722, 4.768], [-0.012, 0.003, 4.778], [-1.573, 2.723, 4.783], [-11.025, 4.536, 5.42], [-12.59, 1.814, 5.457], [-7.864, 4.55, 5.381], [-9.448, 1.826, 5.408], [-4.702, 4.537, 5.419], [-6.279, 1.826, 5.406], [-1.573, 4.533, 5.46], [-3.136, 1.815, 5.458], [-7.862, 4.564, 7.329], [-6.282, 1.836, 7.373], [-1.568, 2.707, 8.049], [-4.704, 4.532, 7.382], [-9.444, 1.837, 7.375], [-11.022, 4.531, 7.383], [-1.57, 4.518, 7.447], [-12.584, 1.806, 7.446], [-7.862, 2.761, 7.879], [-6.279, 0.006, 7.877], [-9.446, 5.453, 7.877], [-3.139, 1.807, 7.45], [-4.715, 2.734, 7.981], [-11.013, 2.732, 7.985], [-3.146, 5.427, 8.002], [0.004, 5.43, 8.006], [-6.278, 0.015, 9.751], [-7.862, 2.813, 9.776], [-9.448, 5.46, 9.75], [-4.751, 2.735, 9.913], [-3.209, 1.764, 10.578], [-10.982, 2.729, 9.916], [-3.169, 5.399, 9.905], [0.025, 5.402, 9.908], [-7.861, 4.62, 10.423], [-9.361, 1.802, 10.412], [-6.369, 1.801, 10.419], [-10.951, 4.563, 10.62], [-4.78, 4.567, 10.623], [-1.566, 2.678, 9.996], [-12.51, 1.753, 10.622], [-1.57, 4.548, 10.643], [-7.896, 0.853, 12.427], [-1.59, 2.366, 12.939], [-5.992, 2.28, 13.045], [-9.797, 2.295, 13.026], [-5.682, 4.788, 13.042], [-10.106, 4.781, 13.036], [-1.577, 4.861, 13.162], [-12.05, 1.237, 13.111], [-3.718, 1.215, 13.014], [-12.082, 3.634, 14.089], [-7.833, 4.592, 14.47], [-3.697, 3.627, 13.959], [-1.7, 3.361, 15.544], [-5.849, 3.14, 15.425], [-9.763, 3.205, 15.391], [-10.156, 0.404, 15.509], [-5.53, 0.415, 15.527], [-1.657, 0.485, 15.556], [-3.824, 4.4, 16.906], [-11.991, 4.443, 16.742], [-7.808, 4.178, 17.155], [-3.644, 1.658, 16.64], [-12.142, 1.698, 16.206], [-7.857, 1.237, 16.092], [-5.684, 2.878, 17.952], [-1.681, 2.86, 17.974], [-10.008, 2.853, 17.811], [-5.791, 0.334, 18.364], [-1.62, 0.249, 18.265], [-9.918, 0.262, 18.305], [-3.649, 1.834, 19.601], [-12.092, 2.015, 19.015], [-7.868, 2.11, 19.026], [-3.744, 4.602, 19.445], [-12.085, 4.678, 19.296], [-7.85, 4.918, 19.65], [-5.8, 3.496, 20.516], [-1.618, 3.651, 20.44], [-9.967, 3.455, 20.339], [-5.534, 0.832, 21.024], [-1.804, 0.777, 20.996], [-10.19, 0.884, 20.812], [-3.728, 4.684, 22.201], [-12.002, 4.703, 21.881], [-7.942, 4.284, 22.153], [-3.673, 1.964, 22.644], [-12.339, 1.972, 21.757], [-7.859, 1.528, 21.657]]}, "structure_relaxed_in_r2scan": {"lattice_angstrom": [[0.0, 5.448, 0.0], [-12.582, 0.0, 0.0], [5.765, 1.092, 38.277]], "species": ["Ga", "Ga", "Ga", "Pt", "Pt", "Pt", "Ga", "Ga", "Ga", "Pt", "Pt", "Pt", "Pt", "Pt", "Pt", "Ga", "Ga", "Ga", "N", "N", "N", "N", "N", "N", "N", "N", "Ga", "Ga", "Ga", "Ga", "Ga", "Ga", "Ga", "Ga", "N", "N", "N", "N", "N", "N", "N", "N", "Al", "Al", "Al", "Al", "Al", "Al", "Al", "Al", "N", "N", "N", "N", "N", "N", "N", "N", "Ga", "Ga", "Ga", "Ga", "Ga", "Ga", "Ga", "Ga", "N", "N", "N", "N", "N", "N", "N", "N", "Al", "Al", "Al", "Al", "Al", "Al", "Al", "Al", "N", "N", "N", "N", "N", "N", "N", "N", "Ga", "Ga", "Ga", "Ga", "Ga", "Ga", "Ga", "Ga", "N", "N", "N", "N", "N", "N", "N", "N", "Al", "Al", "Al", "Al", "Al", "Al", "Al", "Al", "N", "N", "N", "N", "N", "N", "N", "N", "Ga", "Ga", "Ga", "Ga", "Ga", "Ga", "Ga", "Ga", "N", "N", "Al", "N", "N", "N", "N", "N", "Al", "Al", "Al", "N", "Al", "Al", "Al", "Al", "N", "N", "N", "N", "Ga", "N", "N", "N", "Ga", "Ga", "Ga", "Ga", "Ga", "N", "Ga", "Ga", "Pt", "Ga", "Ga", "Ga", "Pt", "Pt", "Pt", "Pt", "Pt", "Ga", "Ga", "Ga", "Pt", "Pt", "Pt", "Ga", "Ga", "Ga", "Pt", "Pt", "Pt", "Pt", "Pt", "Pt", "Ga", "Ga", "Ga", "Pt", "Pt", "Pt", "Pt", "Pt", "Pt", "Ga", "Ga", "Ga", "Pt", "Pt", "Pt", "Ga", "Ga", "Ga", "Pt", "Pt", "Pt", "Pt", "Pt", "Pt"], "cartesian_positions_angstrom": [[-7.326, 2.04, -15.166], [-11.629, 1.944, -15.136], [-3.222, 1.974, -15.34], [-11.682, 4.62, -14.648], [-3.125, 4.637, -14.779], [-7.198, 4.668, -14.637], [-5.137, 3.568, -13.602], [-9.44, 3.579, -13.533], [-1.148, 3.581, -13.522], [-1.26, 1.017, -13.801], [-5.024, 0.991, -13.798], [-9.436, 0.463, -12.788], [-7.333, 2.624, -12.684], [-11.524, 2.624, -12.652], [-3.154, 2.742, -12.279], [-12.002, 0.14, -12.3], [-3.144, 0.162, -12.296], [-6.874, 0.152, -12.289], [-4.621, 2.727, -10.485], [-11.048, 2.718, -10.517], [-7.821, 2.72, -10.531], [-9.436, 5.46, -10.586], [-6.323, 5.434, -10.474], [-3.144, 0.007, -10.4], [-12.551, -0.015, -10.478], [-1.672, 2.727, -10.483], [-9.432, 1.819, -9.953], [-6.242, 1.84, -9.898], [-4.733, 4.512, -9.852], [-10.964, 4.518, -9.856], [-1.558, 4.512, -9.849], [-3.147, 1.803, -9.698], [-0.05, 1.836, -9.896], [-7.909, 4.514, -9.858], [-6.276, 1.821, -7.91], [-9.435, 1.818, -7.94], [-10.997, 4.542, -7.898], [-4.725, 4.538, -7.882], [-1.566, 4.538, -7.88], [-3.146, 1.804, -7.781], [-12.596, 1.82, -7.909], [-7.875, 4.54, -7.899], [-1.563, 2.726, -7.286], [-3.146, -0.02, -7.283], [-12.577, 0.005, -7.327], [-11.004, 2.718, -7.345], [-4.729, 2.727, -7.286], [-6.296, 0.005, -7.328], [-9.435, 0.013, -7.328], [-7.867, 2.718, -7.343], [-9.436, 0.005, -5.431], [-11.007, 2.723, -5.441], [-6.296, 5.45, -5.43], [-7.866, 2.723, -5.44], [-3.146, 5.436, -5.399], [-4.726, 2.725, -5.401], [0.005, 0.001, -5.43], [-1.565, 2.725, -5.401], [-11.006, 4.538, -4.768], [-12.572, 1.814, -4.759], [-7.866, 4.538, -4.768], [-9.436, 1.818, -4.765], [-4.727, 4.541, -4.752], [-6.3, 1.815, -4.759], [-1.565, 4.541, -4.752], [-3.145, 1.814, -4.758], [-11.009, 4.54, -2.798], [-12.582, 1.816, -2.798], [-7.864, 4.54, -2.798], [-9.436, 1.816, -2.798], [-4.718, 4.54, -2.798], [-6.291, 1.816, -2.798], [-1.573, 4.54, -2.798], [-3.145, 1.816, -2.798], [-9.436, 0.0, -2.226], [-11.009, 2.724, -2.226], [-6.291, 5.448, -2.226], [-7.864, 2.724, -2.226], [-3.145, 5.448, -2.226], [-4.718, 2.724, -2.226], [0.0, 0.0, -2.226], [-1.573, 2.724, -2.226], [-9.436, 0.0, -0.334], [-11.009, 2.724, -0.334], [-6.291, 5.448, -0.334], [-7.864, 2.724, -0.334], [-3.145, 5.448, -0.334], [-4.718, 2.724, -0.334], [0.0, 0.0, -0.334], [-1.573, 2.724, -0.334], [-11.009, 4.54, 0.334], [-12.582, 1.816, 0.334], [-7.864, 4.54, 0.334], [-9.436, 1.816, 0.334], [-4.718, 4.54, 0.334], [-6.291, 1.816, 0.334], [-1.573, 4.54, 0.334], [-3.145, 1.816, 0.334], [-11.009, 4.54, 2.3], [-12.582, 1.816, 2.3], [-7.864, 4.54, 2.3], [-9.436, 1.816, 2.3], [-4.718, 4.54, 2.3], [-6.291, 1.816, 2.3], [-1.573, 4.54, 2.3], [-3.145, 1.816, 2.3], [-9.436, 0.0, 2.872], [-11.009, 2.724, 2.872], [-6.291, 5.448, 2.872], [-7.864, 2.724, 2.872], [-3.145, 5.448, 2.872], [-4.718, 2.724, 2.872], [0.0, 0.0, 2.872], [-1.573, 2.724, 2.872], [-9.445, 0.018, 4.763], [-11.019, 2.736, 4.767], [-6.282, 5.467, 4.761], [-7.864, 2.739, 4.761], [-3.136, 5.464, 4.774], [-4.706, 2.735, 4.765], [-0.006, 0.015, 4.774], [-1.57, 2.734, 4.778], [-11.018, 4.551, 5.421], [-12.584, 1.827, 5.45], [-7.863, 4.564, 5.393], [-9.444, 1.84, 5.414], [-4.707, 4.552, 5.414], [-6.282, 1.841, 5.409], [-1.57, 4.546, 5.445], [-3.138, 1.829, 5.449], [-7.861, 4.596, 7.342], [-6.286, 1.87, 7.371], [-1.566, 2.744, 8.025], [-4.71, 4.568, 7.368], [-9.439, 1.866, 7.378], [-11.014, 4.564, 7.38], [-1.568, 4.55, 7.417], [-12.577, 1.838, 7.433], [-7.861, 2.791, 7.902], [-6.277, 0.045, 7.895], [-9.444, 5.488, 7.901], [-3.144, 1.842, 7.432], [-4.72, 2.773, 7.978], [-11.006, 2.766, 7.991], [-3.146, 5.457, 7.979], [0.005, 5.459, 7.993], [-6.268, 0.074, 9.764], [-7.86, 2.861, 9.795], [-9.449, 5.509, 9.774], [-4.748, 2.797, 9.899], [-3.2, 1.811, 10.508], [-10.98, 2.782, 9.915], [-3.159, 5.433, 9.865], [0.02, 5.438, 9.884], [-7.85, 4.666, 10.441], [-9.362, 1.857, 10.454], [-6.355, 1.862, 10.458], [-10.96, 4.616, 10.64], [-4.766, 4.627, 10.646], [-1.564, 2.728, 9.959], [-12.522, 1.802, 10.579], [-1.572, 4.587, 10.636], [-7.911, 0.811, 12.468], [-1.614, 2.281, 12.976], [-5.964, 2.168, 13.077], [-9.826, 2.228, 13.046], [-5.695, 4.731, 13.072], [-10.134, 4.746, 13.085], [-1.597, 4.791, 13.152], [-12.077, 1.153, 12.97], [-3.708, 1.1, 12.836], [-12.095, 3.513, 14.073], [-7.855, 4.452, 14.417], [-3.726, 3.502, 13.925], [-1.721, 3.279, 15.513], [-5.836, 3.079, 15.415], [-9.807, 3.154, 15.404], [-10.13, 0.319, 15.59], [-5.618, 0.33, 15.625], [-1.68, 0.392, 15.63], [-3.805, 4.345, 16.932], [-12.034, 4.395, 16.787], [-7.814, 4.112, 17.144], [-3.682, 1.602, 16.689], [-12.14, 1.65, 16.203], [-7.896, 1.243, 16.272], [-5.703, 2.826, 17.97], [-1.699, 2.815, 17.97], [-9.985, 2.824, 17.851], [-5.779, 0.283, 18.362], [-1.636, 0.218, 18.273], [-9.933, 0.226, 18.311], [-3.634, 1.764, 19.688], [-12.099, 1.994, 19.021], [-7.867, 2.018, 19.111], [-3.732, 4.571, 19.454], [-12.086, 4.696, 19.312], [-7.849, 4.821, 19.611], [-5.782, 3.468, 20.509], [-1.591, 3.621, 20.405], [-9.995, 3.427, 20.354], [-5.525, 0.752, 21.072], [-1.786, 0.727, 21.076], [-10.122, 0.809, 20.886], [-3.672, 4.584, 22.179], [-12.0, 4.7, 21.893], [-7.933, 4.283, 22.126], [-3.696, 1.854, 22.734], [-12.308, 1.976, 21.736], [-7.815, 1.507, 21.76]]}}, {"contact_face": "(110)", "contact_strains_percent": [6.0, -0.8], "area_angstrom2": 68.5, "formula": "Al32Ga66N72Pt38", "electron_barrier_eV": 1.78, "hole_barrier_eV": 2.41, "interface_energy_J_per_m2": 1.42, "rough_electron_barrier_at_the_opposite_face_eV": 2.28, "k_mesh": [6, 2, 1], "largest_force_eV_per_angstrom": 0.113, "relaxation_settled": true, "thickest_mixed_layer_angstrom": 0.0, "contact_atoms": 64, "contact_atoms_over_3.6_angstrom_from_the_semiconductors": 44, "structure_from_the_learned_potential": {"lattice_angstrom": [[0.0, 5.448, 0.0], [-12.582, 0.0, 0.0], [0.773, -0.679, 37.735]], "species": ["Ga", "Ga", "Ga", "Pt", "Pt", "Pt", "Ga", "Ga", "Ga", "Pt", "Pt", "Pt", "Pt", "Pt", "Pt", "Ga", "Ga", "Ga", "N", "N", "N", "N", "N", "N", "N", "N", "Ga", "Ga", "Ga", "Ga", "Ga", "Ga", "Ga", "Ga", "N", "N", "N", "N", "N", "N", "N", "N", "Al", "Al", "Al", "Al", "Al", "Al", "Al", "Al", "N", "N", "N", "N", "N", "N", "N", "N", "Ga", "Ga", "Ga", "Ga", "Ga", "Ga", "Ga", "Ga", "N", "N", "N", "N", "N", "N", "N", "N", "Al", "Al", "Al", "Al", "Al", "Al", "Al", "Al", "N", "N", "N", "N", "N", "N", "N", "N", "Ga", "Ga", "Ga", "Ga", "Ga", "Ga", "Ga", "Ga", "N", "N", "N", "N", "N", "N", "N", "N", "Al", "Al", "Al", "Al", "Al", "Al", "Al", "Al", "N", "N", "N", "N", "N", "N", "N", "N", "Ga", "Ga", "Ga", "Ga", "Ga", "Ga", "Ga", "Ga", "N", "N", "N", "N", "N", "N", "N", "N", "Al", "Al", "Al", "Al", "Al", "Al", "Al", "Al", "N", "N", "Ga", "N", "N", "N", "N", "N", "N", "Ga", "Ga", "Ga", "Ga", "Ga", "Ga", "Ga", "Ga", "Pt", "Pt", "Pt", "Pt", "Pt", "Ga", "Ga", "Ga", "Ga", "Pt", "Pt", "Pt", "Ga", "Ga", "Ga", "Pt", "Pt", "Pt", "Pt", "Pt", "Pt", "Ga", "Ga", "Ga", "Pt", "Pt", "Pt", "Pt", "Pt", "Pt", "Ga", "Ga", "Ga", "Pt", "Pt", "Pt", "Ga", "Ga", "Ga", "Pt", "Pt", "Pt", "Pt", "Pt", "Pt"], "cartesian_positions_angstrom": [[-9.482, 3.606, -15.373], [-5.288, 3.586, -15.043], [-0.904, 3.639, -15.052], [-9.42, 0.898, -14.914], [-0.847, 0.898, -14.724], [-5.439, 0.784, -14.658], [-3.117, 1.858, -13.512], [-11.399, 1.977, -13.626], [-7.456, 1.937, -13.548], [-7.616, 4.513, -13.761], [-11.277, 4.587, -13.773], [-5.22, 2.818, -12.66], [-1.04, 2.851, -12.664], [-3.152, 4.969, -12.795], [-9.449, 2.857, -12.32], [-0.621, 5.381, -12.317], [-5.706, 5.315, -12.291], [-9.435, 0.076, -12.307], [-1.537, 2.733, -10.539], [-4.751, 2.728, -10.527], [-3.147, 5.388, -10.6], [-10.92, 2.722, -10.514], [-0.043, 0.008, -10.482], [-7.954, 2.722, -10.504], [-6.254, -0.001, -10.463], [-9.437, 0.031, -10.402], [-3.142, 1.79, -10.004], [-12.54, 1.841, -9.912], [-6.332, 1.839, -9.908], [-11.032, 4.52, -9.871], [-7.848, 4.517, -9.859], [-4.676, 4.509, -9.806], [-1.61, 4.512, -9.816], [-9.438, 1.821, -9.71], [-3.144, 1.804, -7.97], [0.011, 1.822, -7.92], [-6.302, 1.821, -7.917], [-11.017, 4.541, -7.898], [-7.858, 4.54, -7.89], [-1.582, 4.539, -7.882], [-4.708, 4.538, -7.875], [-9.437, 1.814, -7.794], [-1.578, 2.709, -7.347], [-4.711, 2.707, -7.345], [-0.0, 0.009, -7.329], [-6.291, 0.008, -7.325], [-3.144, 0.013, -7.316], [-9.438, 5.433, -7.297], [-7.852, 2.729, -7.292], [-11.022, 2.731, -7.295], [-9.438, -0.008, -5.411], [-11.019, 2.727, -5.409], [-6.29, 5.451, -5.431], [-7.856, 2.726, -5.408], [-3.146, 5.454, -5.427], [-4.714, 2.719, -5.444], [-0.004, 0.003, -5.434], [-1.578, 2.72, -5.445], [-11.016, 4.543, -4.753], [-12.59, 1.816, -4.759], [-7.86, 4.543, -4.753], [-9.438, 1.816, -4.76], [-4.718, 4.537, -4.768], [-6.284, 1.816, -4.758], [-1.574, 4.537, -4.768], [-3.146, 1.819, -4.76], [-11.009, 4.54, -2.798], [-12.582, 1.816, -2.798], [-7.864, 4.54, -2.798], [-9.436, 1.816, -2.798], [-4.718, 4.54, -2.798], [-6.291, 1.816, -2.798], [-1.573, 4.54, -2.798], [-3.145, 1.816, -2.798], [-9.436, 0.0, -2.226], [-11.009, 2.724, -2.226], [-6.291, 5.448, -2.226], [-7.864, 2.724, -2.226], [-3.145, 5.448, -2.226], [-4.718, 2.724, -2.226], [0.0, 0.0, -2.226], [-1.573, 2.724, -2.226], [-9.436, 0.0, -0.334], [-11.009, 2.724, -0.334], [-6.291, 5.448, -0.334], [-7.864, 2.724, -0.334], [-3.145, 5.448, -0.334], [-4.718, 2.724, -0.334], [0.0, 0.0, -0.334], [-1.573, 2.724, -0.334], [-11.009, 4.54, 0.334], [-12.582, 1.816, 0.334], [-7.864, 4.54, 0.334], [-9.436, 1.816, 0.334], [-4.718, 4.54, 0.334], [-6.291, 1.816, 0.334], [-1.573, 4.54, 0.334], [-3.145, 1.816, 0.334], [-11.009, 4.54, 2.3], [-12.582, 1.816, 2.3], [-7.864, 4.54, 2.3], [-9.436, 1.816, 2.3], [-4.718, 4.54, 2.3], [-6.291, 1.816, 2.3], [-1.573, 4.54, 2.3], [-3.145, 1.816, 2.3], [-9.436, 0.0, 2.872], [-11.009, 2.724, 2.872], [-6.291, 5.448, 2.872], [-7.864, 2.724, 2.872], [-3.145, 5.448, 2.872], [-4.718, 2.724, 2.872], [0.0, 0.0, 2.872], [-1.573, 2.724, 2.872], [-9.444, 0.003, 4.767], [-11.024, 2.718, 4.768], [-6.28, 5.456, 4.768], [-7.859, 2.724, 4.762], [-3.14, 5.451, 4.78], [-4.712, 2.724, 4.773], [-0.01, 0.001, 4.77], [-1.576, 2.718, 4.776], [-11.023, 4.536, 5.414], [-12.592, 1.81, 5.449], [-7.859, 4.546, 5.394], [-9.44, 1.828, 5.408], [-4.71, 4.539, 5.427], [-6.285, 1.824, 5.426], [-1.572, 4.53, 5.439], [-3.143, 1.818, 5.449], [-1.569, 4.512, 7.411], [-7.855, 4.56, 7.347], [-0.013, 1.8, 7.435], [-9.434, 1.842, 7.374], [-6.286, 1.836, 7.405], [-3.148, 1.815, 7.44], [-4.708, 4.537, 7.398], [-11.021, 4.53, 7.376], [-9.442, 0.009, 7.869], [-0.006, -0.03, 7.987], [-11.017, 2.721, 7.959], [-6.286, 5.455, 7.923], [-3.127, 5.432, 7.961], [-4.719, 2.736, 7.991], [-1.576, 2.714, 8.033], [-7.862, 2.765, 7.927], [-9.449, 0.028, 9.732], [-0.002, -0.078, 9.891], [-10.948, 4.544, 10.521], [-11.006, 2.703, 9.877], [-6.276, 5.459, 9.81], [-3.098, 5.406, 9.853], [-1.589, 2.682, 9.978], [-7.862, 2.822, 9.847], [-4.743, 2.75, 9.946], [-4.705, 4.598, 10.529], [-9.39, 1.811, 10.422], [-12.561, 1.737, 10.562], [-6.351, 1.81, 10.499], [-3.193, 1.758, 10.567], [-1.568, 4.511, 10.716], [-7.904, 4.647, 10.534], [-12.154, 3.658, 13.084], [-12.344, 1.101, 13.013], [-3.997, 0.527, 12.721], [-7.883, 0.888, 12.502], [-9.936, 4.552, 12.846], [-1.782, 4.573, 13.282], [-6.131, 4.654, 13.277], [-2.058, 2.062, 13.466], [-10.048, 2.027, 13.241], [-5.845, 2.075, 13.342], [-4.046, 3.412, 14.516], [-7.991, 3.081, 14.365], [-12.744, 2.8, 15.4], [-12.508, 0.225, 15.45], [-4.137, 0.492, 15.259], [-8.393, 0.342, 14.972], [-2.108, 4.648, 16.257], [-6.311, 4.755, 15.848], [-10.384, 4.341, 15.638], [-2.467, 1.912, 16.412], [-6.107, 2.007, 16.156], [-10.301, 1.658, 15.902], [-12.755, 3.57, 17.748], [-4.291, 3.416, 17.316], [-8.441, 3.317, 17.022], [-12.855, 0.731, 17.965], [-4.387, 0.469, 17.921], [-8.32, 0.672, 17.65], [-2.329, 4.406, 19.161], [-6.471, 4.169, 18.547], [-10.48, 4.401, 18.385], [-2.407, 1.719, 18.981], [-6.404, 1.609, 18.909], [-10.648, 1.729, 18.612], [-12.922, 2.617, 20.145], [-4.441, 2.744, 20.084], [-8.597, 2.781, 19.745], [-12.944, 5.415, 20.475], [-4.338, 5.381, 20.507], [-8.699, 5.441, 20.176], [-2.326, 4.054, 22.13], [-6.571, 4.406, 21.231], [-10.824, 4.248, 21.142], [-2.462, 1.326, 21.674], [-6.602, 1.663, 21.527], [-10.634, 1.516, 21.302]]}, "structure_relaxed_in_r2scan": {"lattice_angstrom": [[0.0, 5.448, 0.0], [-12.582, 0.0, 0.0], [0.717, -0.572, 37.715]], "species": ["Ga", "Ga", "Ga", "Pt", "Pt", "Pt", "Ga", "Ga", "Ga", "Pt", "Pt", "Pt", "Pt", "Pt", "Pt", "Ga", "Ga", "Ga", "N", "N", "N", "N", "N", "N", "N", "N", "Ga", "Ga", "Ga", "Ga", "Ga", "Ga", "Ga", "Ga", "N", "N", "N", "N", "N", "N", "N", "N", "Al", "Al", "Al", "Al", "Al", "Al", "Al", "Al", "N", "N", "N", "N", "N", "N", "N", "N", "Ga", "Ga", "Ga", "Ga", "Ga", "Ga", "Ga", "Ga", "N", "N", "N", "N", "N", "N", "N", "N", "Al", "Al", "Al", "Al", "Al", "Al", "Al", "Al", "N", "N", "N", "N", "N", "N", "N", "N", "Ga", "Ga", "Ga", "Ga", "Ga", "Ga", "Ga", "Ga", "N", "N", "N", "N", "N", "N", "N", "N", "Al", "Al", "Al", "Al", "Al", "Al", "Al", "Al", "N", "N", "N", "N", "N", "N", "N", "N", "Ga", "Ga", "Ga", "Ga", "Ga", "Ga", "Ga", "Ga", "N", "N", "N", "N", "N", "N", "N", "N", "Al", "Al", "Al", "Al", "Al", "Al", "Al", "Al", "N", "N", "Ga", "N", "N", "N", "N", "N", "N", "Ga", "Ga", "Ga", "Ga", "Ga", "Ga", "Ga", "Ga", "Pt", "Pt", "Pt", "Pt", "Pt", "Ga", "Ga", "Ga", "Ga", "Pt", "Pt", "Pt", "Ga", "Ga", "Ga", "Pt", "Pt", "Pt", "Pt", "Pt", "Pt", "Ga", "Ga", "Ga", "Pt", "Pt", "Pt", "Pt", "Pt", "Pt", "Ga", "Ga", "Ga", "Pt", "Pt", "Pt", "Ga", "Ga", "Ga", "Pt", "Pt", "Pt", "Pt", "Pt", "Pt"], "cartesian_positions_angstrom": [[-9.44, 3.579, -15.414], [-5.338, 3.551, -15.102], [-0.905, 3.587, -15.113], [-9.422, 0.854, -14.838], [-0.881, 0.86, -14.67], [-5.408, 0.828, -14.622], [-3.137, 1.905, -13.563], [-11.405, 1.955, -13.628], [-7.459, 1.933, -13.568], [-7.591, 4.494, -13.749], [-11.294, 4.529, -13.793], [-5.234, 2.856, -12.663], [-1.038, 2.863, -12.68], [-3.15, 5.01, -12.79], [-9.448, 2.81, -12.27], [-0.584, 5.372, -12.304], [-5.716, 5.345, -12.284], [-9.444, 0.015, -12.299], [-1.531, 2.745, -10.539], [-4.758, 2.744, -10.527], [-3.146, 5.408, -10.586], [-10.91, 2.727, -10.498], [-0.042, 0.011, -10.476], [-7.968, 2.726, -10.494], [-6.251, 0.009, -10.46], [-9.438, 0.024, -10.397], [-3.143, 1.806, -10.008], [-12.54, 1.85, -9.916], [-6.334, 1.851, -9.91], [-11.031, 4.52, -9.862], [-7.847, 4.521, -9.858], [-4.671, 4.521, -9.81], [-1.617, 4.52, -9.82], [-9.44, 1.81, -9.697], [-3.145, 1.813, -7.968], [0.013, 1.825, -7.919], [-6.305, 1.826, -7.915], [-11.017, 4.54, -7.89], [-7.858, 4.54, -7.887], [-1.582, 4.543, -7.878], [-4.708, 4.544, -7.872], [-9.437, 1.809, -7.782], [-1.578, 2.714, -7.348], [-4.712, 2.714, -7.346], [-0.001, 0.011, -7.327], [-6.291, 0.011, -7.325], [-3.144, 0.018, -7.319], [-9.438, 5.431, -7.289], [-7.852, 2.73, -7.289], [-11.023, 2.73, -7.29], [-9.437, -0.011, -5.404], [-11.018, 2.727, -5.405], [-6.289, 5.452, -5.428], [-7.856, 2.727, -5.404], [-3.145, 5.456, -5.426], [-4.714, 2.721, -5.442], [-0.003, 0.004, -5.43], [-1.577, 2.721, -5.443], [-11.016, 4.542, -4.753], [-12.591, 1.816, -4.76], [-7.858, 4.542, -4.753], [-9.437, 1.816, -4.761], [-4.716, 4.538, -4.77], [-6.282, 1.816, -4.759], [-1.574, 4.538, -4.77], [-3.145, 1.82, -4.762], [-11.009, 4.54, -2.798], [-12.582, 1.816, -2.798], [-7.864, 4.54, -2.798], [-9.436, 1.816, -2.798], [-4.718, 4.54, -2.798], [-6.291, 1.816, -2.798], [-1.573, 4.54, -2.798], [-3.145, 1.816, -2.798], [-9.436, 0.0, -2.226], [-11.009, 2.724, -2.226], [-6.291, 5.448, -2.226], [-7.864, 2.724, -2.226], [-3.145, 5.448, -2.226], [-4.718, 2.724, -2.226], [0.0, 0.0, -2.226], [-1.573, 2.724, -2.226], [-9.436, 0.0, -0.334], [-11.009, 2.724, -0.334], [-6.291, 5.448, -0.334], [-7.864, 2.724, -0.334], [-3.145, 5.448, -0.334], [-4.718, 2.724, -0.334], [0.0, 0.0, -0.334], [-1.573, 2.724, -0.334], [-11.009, 4.54, 0.334], [-12.582, 1.816, 0.334], [-7.864, 4.54, 0.334], [-9.436, 1.816, 0.334], [-4.718, 4.54, 0.334], [-6.291, 1.816, 0.334], [-1.573, 4.54, 0.334], [-3.145, 1.816, 0.334], [-11.009, 4.54, 2.3], [-12.582, 1.816, 2.3], [-7.864, 4.54, 2.3], [-9.436, 1.816, 2.3], [-4.718, 4.54, 2.3], [-6.291, 1.816, 2.3], [-1.573, 4.54, 2.3], [-3.145, 1.816, 2.3], [-9.436, 0.0, 2.872], [-11.009, 2.724, 2.872], [-6.291, 5.448, 2.872], [-7.864, 2.724, 2.872], [-3.145, 5.448, 2.872], [-4.718, 2.724, 2.872], [0.0, 0.0, 2.872], [-1.573, 2.724, 2.872], [-9.44, 0.001, 4.766], [-11.019, 2.717, 4.766], [-6.278, 5.455, 4.768], [-7.856, 2.723, 4.76], [-3.138, 5.449, 4.779], [-4.71, 2.723, 4.772], [-0.006, -0.0, 4.769], [-1.573, 2.717, 4.773], [-11.02, 4.534, 5.414], [-12.589, 1.809, 5.447], [-7.855, 4.544, 5.398], [-9.436, 1.827, 5.409], [-4.709, 4.536, 5.429], [-6.282, 1.824, 5.429], [-1.568, 4.527, 5.438], [-3.141, 1.817, 5.449], [-1.563, 4.508, 7.404], [-7.849, 4.556, 7.348], [-0.008, 1.797, 7.428], [-9.426, 1.839, 7.37], [-6.283, 1.835, 7.405], [-3.145, 1.814, 7.433], [-4.706, 4.535, 7.398], [-11.016, 4.526, 7.371], [-9.435, 0.005, 7.87], [-0.001, -0.032, 7.988], [-11.009, 2.715, 7.962], [-6.283, 5.455, 7.933], [-3.122, 5.43, 7.958], [-4.713, 2.732, 8.003], [-1.572, 2.709, 8.039], [-7.858, 2.761, 7.942], [-9.437, 0.023, 9.722], [0.011, -0.086, 9.885], [-10.932, 4.533, 10.52], [-10.992, 2.694, 9.872], [-6.27, 5.465, 9.816], [-3.084, 5.396, 9.838], [-1.579, 2.67, 9.979], [-7.859, 2.826, 9.86], [-4.728, 2.746, 9.954], [-4.698, 4.601, 10.531], [-9.383, 1.797, 10.441], [-12.549, 1.731, 10.57], [-6.341, 1.821, 10.522], [-3.181, 1.741, 10.586], [-1.557, 4.502, 10.709], [-7.899, 4.65, 10.566], [-12.056, 3.7, 13.054], [-12.276, 1.134, 12.995], [-3.93, 0.476, 12.73], [-7.793, 0.9, 12.537], [-9.859, 4.623, 12.828], [-1.717, 4.545, 13.266], [-6.079, 4.635, 13.276], [-2.055, 2.054, 13.48], [-9.974, 2.076, 13.234], [-5.76, 2.078, 13.346], [-4.017, 3.471, 14.535], [-7.925, 3.089, 14.354], [-12.798, 2.824, 15.307], [-12.549, 0.243, 15.446], [-4.15, 0.525, 15.279], [-8.426, 0.297, 14.987], [-2.124, 4.656, 16.29], [-6.307, 4.78, 15.856], [-10.439, 4.311, 15.624], [-2.474, 1.916, 16.426], [-6.105, 2.023, 16.16], [-10.362, 1.63, 15.836], [-12.795, 3.544, 17.673], [-4.313, 3.436, 17.322], [-8.479, 3.302, 16.974], [-12.911, 0.7, 17.979], [-4.411, 0.474, 17.935], [-8.408, 0.673, 17.626], [-2.375, 4.408, 19.208], [-6.55, 4.173, 18.543], [-10.536, 4.394, 18.379], [-2.416, 1.74, 18.988], [-6.466, 1.598, 18.838], [-10.69, 1.705, 18.539], [-12.859, 2.637, 20.052], [-4.508, 2.702, 20.02], [-8.67, 2.711, 19.709], [-12.987, 5.427, 20.5], [-4.361, 5.376, 20.536], [-8.71, 5.45, 20.19], [-2.415, 4.104, 22.171], [-6.586, 4.374, 21.225], [-10.839, 4.288, 21.129], [-2.446, 1.378, 21.606], [-6.667, 1.619, 21.473], [-10.698, 1.539, 21.37]]}}], "notes_on_the_results": {"notes": ["the search could add or remove atoms at the chemical potentials given, as if from a reservoir, and the interface energy includes what that gained; had the two crystals been their only source, with pure elements left over or the alloy's proportions shifted, the same cells would give 1.55 J/m², or less if those elements reacted in turn"]}, "run_times": ["structure search with the learned potential PET-MAD, 3 runs (188 to 210 atoms): 939 to 1,179 s each on 16 vCPUs (AMD EPYC).", "r²SCAN relaxation in our DFT code, 3 runs (188 to 210 atoms): 659 to 734 s each on 16 vCPUs (AMD EPYC).", "r²SCAN single point in our DFT code (188 atoms): 1,641 s on 16 vCPUs (AMD EPYC).", "r²SCAN single point in our DFT code, 2 runs (208 to 210 atoms): 287 to 357 s each on 16 vCPUs (AMD EPYC)."]}